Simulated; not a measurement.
{"formula": "Y4CoAl", "space_group": "F-43m", "property": "orbital make-up of the electronic states", "method": {"name": "r²SCAN, with Löwdin's projections of the states", "program": "our DFT code", "known_error": "In our tests on 61 crystals, our DFT code and VASP agreed within 0.05 eV on a centre and 1 point on a share nine times in ten, but another choice of orbitals often changes a share by 10 to 60% of itself, and typically moves a centre by 0.1 eV, or by 0.3 for an early metal's d and 0.7 for a metal's p."}, "notes": ["Our DFT code projects the states on free atoms' orbitals, made orthogonal by Löwdin's method, and our own script averages over energy, so counts and shares are approximate.", "A shell's centre is the mean energy of the middle 80% of its filled states, over all its element's atoms, and its marks are the means around their 10% and 90% points. Its count includes its share of the bonds, so a formally empty shell has one too.", "Energies are from the Fermi level, and states are counted down to −12 eV, or −17 for Y 4d and Al 3p. A shell may have gaps between its marks, so its centre is a mean and needn't be a level. Weight in a distant band can pull a mark far out, and the centre too.", "Densities of states are of both spins, and are converged to about 5%, except beside narrow peaks and in dips. Those at the Fermi level are averaged over about 0.1 eV, so beside a steep edge they take in its tail.", "The rest of the states lies in shells that aren't named, such as most elements' outer s, or in no orbital, as between the atoms. Most metals' empty p shells aren't projected on, so their neighbours' counts and shares take in part of that weight.", "The d shell of Y is wide enough to take in part of the neighbours' states, so its weight in the filled states and at the Fermi level can be too high.", "The remaining notes are on the crystal's structure and ground state.", "r²SCAN puts the magnetic metals Cr, Fe and Co too low in energy beside many of their compounds, so one that has been made can seem unstable, most of all where that element is among its competing phases.", "r²SCAN can give a metal moments that are too large, or that the real one lacks, and can choose the wrong order."], "caution": "The crystal's structure or ground state is in some doubt; see the notes after the results.", "structure": {"cell": {"a": 13.371}, "sites": [["Y", "16e", 0.0999, 0.0999, 0.0999], ["Y", "24f", 0.3109, 0, 0], ["Y", "24g", 0.5585, 0.25, 0.25], ["Co", "16e", 0.8907, 0.8907, 0.8907], ["Al", "16e", 0.327, 0.327, 0.327]], "relaxed_in": "r²SCAN", "starting_structure": "a calculated one from the Open Quantum Materials Database"}, "values": {"filled_shells": {"Y 4d": {"electrons_per_atom": 2.1, "centre_eV": -1.37, "lower_mark_eV": -3.0, "upper_mark_eV": -0.3}, "Co 3d": {"electrons_per_atom": 8.0, "centre_eV": -1.49, "lower_mark_eV": -2.1, "upper_mark_eV": -0.7}, "Al 3p": {"electrons_per_atom": 2.4, "centre_eV": -2.13, "lower_mark_eV": -5.1, "upper_mark_eV": -0.5}}, "states_at_the_fermi_level_per_eV_per_atom": 0.58, "mean_states_per_eV_per_atom_in_ranges_from_the_fermi_level": {"−1.5 to 0 eV": 1.16, "−0.3 to 0 eV": 0.71, "0 to 0.3 eV": 0.71, "0 to 1.5 eV": 0.95}, "shares_at_the_fermi_level_percent": {"Y 4d": 66, "Al 3p": 9, "Co 3d": 9, "the rest": 16}, "states_at_the_fermi_level_per_eV_per_atom_of_its_element": {"Y 4d": 0.57, "Co 3d": 0.31, "Al 3p": 0.31}}, "ground_state": {"method": "r²SCAN", "program": "our DFT code", "energy_above_hull_meV_per_atom": 16, "magnetic_order": "ferrimagnetic", "kind_of_order_is_decided_in_this_method": false}, "notes_on_the_results": {"notes": ["Within 1.5 eV of the Fermi level the density of states, per eV and atom and averaged over about 0.1 eV, is highest (1.83) at −1.35 eV. It stays above half of that from −2.23 to −0.23 eV, which reaches beyond those 1.5 eV. Within 1.5 eV of the Fermi level it is lowest (0.57) at +0.05 eV.", "The remaining notes are on the crystal's structure and ground state.", "The magnetic order is undecided, since the lowest states are too close to rank with confidence."]}, "run_times": {"this_property": ["Our DFT code, r²SCAN single point with density of states (24 atoms, 5×5×5 k-mesh, 9×9×9 k-mesh for the density of states, spin-polarised): 3.3 min on 16 vCPUs (Intel Xeon)."]}}